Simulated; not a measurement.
{"formula": "Ba2CoSi2O7", "space_group": "C2/c", "property": "phonon spectrum", "method": {"name": "harmonic phonons by finite displacements in r²SCAN+U", "program": "The DFT code for the forces and phonopy 4.13 for the interpolation, with our own scripts for the force constants and sums", "known_error": "In our tests of r²SCAN on magnetic insulators, mostly with a U, the highest optical frequency at Γ, without any longitudinal shift, was typically 1% from the measured one and at worst 35% (17 crystals), and the entropy, which lacks the spins' part, up to 22% too low (4)."}, "notes": ["The force constants are from frozen waves at 6 distinct wavevectors, on a superlattice that is at least 13 Å across.", "The LO–TO splitting is from Born charges and ε∞ found by perturbation theory with PBEsol+U, on the crystal as relaxed in PBEsol+U, with a U of 3.32 eV on Co, so the longitudinal modes and the highest frequency are less sure than the rest.", "The optical frequencies at Γ are without the shift of the longitudinal modes.", "The sums over the modes are given whether or not the crystal survives to each temperature, and leave out anharmonicity, thermal expansion and the spins' part.", "An instability between the calculated wavevectors could be missed, as could a weak one to a uniform strain.", "The Debye temperature is that of a Debye spectrum with the same mean frequency, and can lie far from the usual one, which rests on the sound waves.", "The dispersion's lines are in the reciprocal axes of the conventional cell, and run from Γ up to the wave that doubles the primitive cell. A point with * is interpolated, which is least sure for the lowest branches, and can make a real mode imaginary. At ζ = 0 the longitudinal modes have their shift for that direction.", "Wavevectors q are in the reciprocal axes of the conventional cell. After ≡ comes the shortest equivalent one.", "The remaining notes are on the crystal's structure and ground state.", "In our tests on oxides, the gap in r²SCAN with a U missed measured ones by 0.5 eV on average, and was about as often too wide as too narrow.", "r²SCAN+U can choose the wrong magnetic order, or give one to a crystal that really has none."], "values": {"has_imaginary_modes": false, "highest_frequency_cm-1": 1043, "optical_frequencies_at_gamma_cm-1": [69, 76, 76, 86, 88, 94, 98, 102, 103, 111, 117, 123, 130, 131, 146, 151, 153, 159, 167, 168, 175, 180, 182, 192, 193, 205, 207, 215, 228, 280, 283, 284, 297, 302, 335, 342, 362, 420, 432, 438, 441, 446, 453, 468, 471, 477, 478, 510, 525, 539, 543, 548, 558, 630, 646, 817, 817, 892, 892, 895, 902, 906, 958, 960, 961, 975, 977, 980, 981], "highest_longitudinal_frequency_at_gamma_cm-1": 1039, "frequencies_at_zone_boundary_cm-1": {"q = (0, 0, 1/2)": [50, 50, 54, 54, 86, 86, 89, 89, 98, 98, 102, 102, 109, 109, 138, 138, 142, 142, 153, 153, 160, 160, 180, 180, 188, 188, 209, 209, 215, 215, 225, 225, 272, 272, 287, 287, 305, 305, 358, 358, 429, 429, 444, 444, 456, 456, 469, 469, 483, 483, 525, 525, 539, 539, 557, 557, 638, 638, 822, 822, 888, 888, 905, 905, 944, 944, 972, 972, 979, 979, 986, 986], "q = (1/2, 1/2, 0)": [57, 62, 65, 65, 82, 86, 87, 96, 99, 103, 105, 107, 112, 117, 134, 136, 137, 146, 151, 155, 162, 164, 166, 169, 182, 182, 201, 204, 216, 218, 227, 231, 268, 270, 292, 293, 305, 311, 344, 361, 427, 427, 440, 445, 447, 458, 466, 468, 477, 484, 520, 523, 540, 550, 554, 564, 639, 640, 824, 824, 886, 887, 904, 905, 929, 935, 966, 971, 976, 980, 998, 1010], "q = (1, 0, 0) ≡ (0, 1, 0)": [58, 67, 70, 76, 76, 78, 85, 92, 92, 96, 96, 97, 125, 128, 128, 128, 133, 145, 145, 150, 155, 162, 168, 176, 181, 187, 188, 194, 201, 220, 227, 247, 276, 280, 286, 293, 299, 336, 339, 355, 419, 432, 436, 441, 446, 450, 464, 471, 479, 486, 511, 525, 539, 546, 561, 566, 635, 649, 819, 819, 887, 894, 895, 904, 905, 954, 962, 962, 978, 979, 983, 1043], "q = (1/2, 1/2, 1/2)": [60, 70, 73, 76, 77, 85, 86, 91, 96, 102, 103, 114, 117, 123, 132, 141, 144, 150, 155, 156, 159, 164, 175, 177, 180, 193, 199, 210, 217, 225, 228, 232, 256, 265, 272, 275, 297, 316, 340, 380, 422, 430, 433, 436, 453, 463, 467, 473, 480, 485, 509, 522, 535, 562, 562, 566, 631, 646, 824, 845, 885, 888, 894, 899, 906, 958, 963, 974, 976, 987, 993, 1004], "q = (1, 0, 1/2) ≡ (0, 1, 1/2)": [74, 74, 77, 77, 85, 85, 91, 91, 92, 92, 106, 106, 122, 122, 135, 135, 145, 145, 148, 148, 152, 152, 165, 165, 188, 188, 194, 194, 218, 218, 240, 240, 264, 264, 293, 293, 305, 305, 350, 350, 427, 427, 442, 442, 446, 446, 469, 469, 479, 479, 520, 520, 544, 544, 566, 566, 640, 640, 824, 824, 889, 889, 902, 902, 926, 926, 972, 972, 977, 977, 1008, 1008]}, "dispersion_cm-1": {"(ζ, 0, 0)": {"ζ = 0": [0, 0, 0, 69, 76, 76, 86, 88, 94, 98, 102, 107, 111, 123, 123, 130, 131, 146, 151, 153, 167, 168, 173, 175, 182, 192, 193, 205, 207, 208, 215, 228, 280, 284, 297, 298, 303, 338, 342, 362, 420, 434, 441, 446, 453, 468, 471, 475, 477, 478, 513, 525, 543, 543, 548, 558, 630, 646, 817, 826, 892, 892, 902, 906, 931, 958, 961, 975, 977, 980, 981, 989], "ζ = 1/2*": [51, 54, 72, 82, 85, 85, 88, 91, 97, 101, 102, 107, 107, 122, 133, 134, 140, 142, 155, 156, 160, 166, 169, 170, 184, 184, 195, 213, 215, 219, 223, 235, 265, 269, 288, 295, 306, 310, 343, 362, 426, 427, 441, 443, 447, 456, 467, 468, 477, 486, 524, 524, 540, 545, 557, 564, 639, 641, 823, 826, 886, 886, 903, 907, 931, 938, 964, 973, 981, 981, 985, 1011], "ζ = 1": [58, 67, 70, 76, 76, 78, 85, 92, 92, 96, 96, 97, 125, 128, 128, 128, 133, 145, 145, 150, 155, 162, 168, 176, 181, 187, 188, 194, 201, 220, 227, 247, 276, 280, 286, 293, 299, 336, 339, 355, 419, 432, 436, 441, 446, 450, 464, 471, 479, 486, 511, 525, 539, 546, 561, 566, 635, 649, 819, 819, 887, 894, 895, 904, 905, 954, 962, 962, 978, 979, 983, 1043]}, "(0, ζ, 0)": {"ζ = 0": [0, 0, 0, 69, 76, 76, 86, 88, 94, 98, 102, 103, 111, 117, 124, 130, 131, 146, 151, 159, 166, 167, 169, 175, 180, 182, 192, 201, 205, 215, 226, 251, 280, 283, 284, 297, 302, 335, 342, 362, 420, 432, 438, 441, 446, 459, 468, 471, 477, 478, 510, 525, 539, 548, 558, 560, 636, 646, 817, 817, 892, 893, 895, 902, 906, 959, 960, 961, 977, 980, 981, 1038], "ζ = 1/2*": [28, 41, 72, 72, 77, 80, 84, 87, 92, 100, 101, 106, 107, 114, 122, 129, 135, 144, 148, 156, 164, 164, 167, 177, 180, 184, 191, 195, 201, 223, 228, 243, 279, 281, 290, 295, 298, 336, 340, 358, 420, 431, 437, 441, 446, 453, 466, 471, 480, 483, 511, 529, 532, 548, 559, 563, 635, 648, 817, 818, 889, 895, 895, 903, 904, 956, 959, 963, 977, 980, 984, 1041], "ζ = 1": [58, 67, 70, 76, 76, 78, 85, 92, 92, 96, 96, 97, 125, 128, 128, 128, 133, 145, 145, 150, 155, 162, 168, 176, 181, 187, 188, 194, 201, 220, 227, 247, 276, 280, 286, 293, 299, 336, 339, 355, 419, 432, 436, 441, 446, 450, 464, 471, 479, 486, 511, 525, 539, 546, 561, 566, 635, 649, 819, 819, 887, 894, 895, 904, 905, 954, 962, 962, 978, 979, 983, 1043]}, "(0, 0, ζ)": {"ζ = 0": [0, 0, 0, 69, 76, 76, 87, 88, 94, 98, 102, 108, 111, 123, 123, 130, 131, 146, 151, 153, 167, 168, 175, 175, 182, 192, 193, 205, 205, 207, 215, 228, 280, 284, 284, 297, 319, 336, 342, 362, 420, 436, 441, 446, 453, 468, 471, 474, 477, 478, 513, 525, 543, 543, 548, 558, 630, 646, 817, 824, 892, 892, 902, 906, 941, 958, 961, 973, 975, 980, 981, 987], "ζ = 1/4*": [26, 28, 54, 66, 76, 82, 84, 90, 97, 98, 101, 108, 110, 113, 130, 135, 136, 144, 151, 155, 163, 165, 175, 179, 184, 193, 200, 205, 207, 212, 218, 226, 275, 284, 285, 296, 305, 320, 351, 361, 423, 436, 438, 448, 453, 462, 470, 471, 480, 482, 515, 528, 541, 542, 551, 559, 632, 644, 819, 824, 889, 891, 903, 906, 942, 949, 971, 972, 975, 981, 983, 987], "ζ = 1/2": [50, 50, 54, 54, 86, 86, 89, 89, 98, 98, 102, 102, 109, 109, 138, 138, 142, 142, 153, 153, 160, 160, 180, 180, 188, 188, 209, 209, 215, 215, 225, 225, 272, 272, 287, 287, 305, 305, 358, 358, 429, 429, 444, 444, 456, 456, 469, 469, 483, 483, 525, 525, 539, 539, 557, 557, 638, 638, 822, 822, 888, 888, 905, 905, 944, 944, 972, 972, 979, 979, 986, 986]}}, "density_of_states": {"bin_width_cm-1": 100, "percent_of_modes": [13, 25, 13, 5, 14, 8, 3, 0, 6, 12, 1]}, "mean_frequency_cm-1": 402, "mean_frequency_by_element_cm-1": {"Ba": 100, "Co": 210, "Si": 582, "O": 464}, "debye_temperature_of_the_mean_frequency_K": 771, "widest_gap_cm-1": 168, "branch_groups": [{"branches": 40, "range_cm-1": [0, 380], "kinetic_energy_percent": {"O": 47, "Ba": 30, "Co": 13}}, {"branches": 10, "range_cm-1": [419, 494], "kinetic_energy_percent": {"O": 81, "Si": 14}}, {"branches": 6, "range_cm-1": [509, 568], "kinetic_energy_percent": {"O": 75, "Si": 20}}, {"branches": 2, "range_cm-1": [630, 649], "kinetic_energy_percent": {"O": 53, "Si": 47}}, {"branches": 2, "range_cm-1": [817, 854], "kinetic_energy_percent": {"O": 86, "Si": 14}}, {"branches": 12, "range_cm-1": [885, 1043], "kinetic_energy_percent": {"O": 64, "Si": 36}}], "zero_point_energy_meV_per_atom": 74.7, "vibrational_free_energy_meV_per_atom": {"50 K": 74, "100 K": 72, "200 K": 61, "298 K": 43, "600 K": -47, "1000 K": -220}, "vibrational_entropy_J_per_K_mol_atoms": {"50 K": 2.0, "100 K": 6.4, "200 K": 14.6, "298 K": 21.1, "600 K": 35.4, "1000 K": 47.2}, "isochoric_heat_capacity_J_per_K_mol_atoms": {"50 K": 4.1, "100 K": 8.9, "200 K": 14.6, "298 K": 18.0, "600 K": 22.4, "1000 K": 23.9}, "isochoric_specific_heat_at_298_K_J_per_g_K": 0.43, "mean_on_site_force_constant_N_per_m": {"Ba": 97, "Co": 207, "Si": 730, "O": 278}, "rms_displacement_along_one_axis_at_298_K_Å": {"Ba": 0.089, "Co": 0.086, "Si": 0.077, "O": 0.1}, "rms_displacement_along_one_axis_at_0_K_Å": {"Ba": 0.037, "Co": 0.043, "Si": 0.043, "O": 0.06}, "rms_displacement_by_axis_at_298_K_Å": {"Ba": {"a": 0.09, "b": 0.086, "c": 0.089}, "Co": {"a": 0.083, "b": 0.092, "c": 0.079}, "Si": {"a": 0.076, "b": 0.076, "c": 0.074}, "O": {"a": 0.102, "b": 0.094, "c": 0.1}}}, "structure": {"cell": {"a": 8.469, "b": 10.742, "c": 8.485, "beta": 111.44}, "sites": [["Ba", "8f", 0.2265, 0.0419, 0.4737], ["Co", "4e", 0, 0.7423, 0.25], ["Si", "8f", 0.1135, 0.2823, 0.1378], ["O", "4e", 0, 0.3332, 0.25], ["O", "8f", 0.0272, 0.353, 0.9565], ["O", "8f", 0.1099, 0.1329, 0.1321], ["O", "8f", 0.2001, 0.1563, 0.7637]], "relaxed_in": "r²SCAN+U (U = 2.3 eV on Co)", "starting_structure": "a measured one from the Crystallography Open Database"}, "ground_state": {"method": "r²SCAN+U", "program": "dft", "energy_above_hull_meV_per_atom": 0, "magnetic_order": "antiferromagnetic"}, "notes_on_the_results": {"notes": ["The zone's boundary is listed only where a wave doubles the cell. The softest mode there has 63% of its kinetic energy on Ba and 19% on O, and moves the atoms mostly along a.", "The forces are those of its calculated antiferromagnetic order at 0 K."]}, "run_times": {"this_property": ["r²SCAN+U single point, 170 runs (spin-polarised): from 23 s (24 atoms, 4×4×4 k-mesh) to 1.8 min (48 atoms, 32 k-points) on 16 vCPUs, summing to 3.2 h.", "PBEsol+U single point, 4 runs (24 atoms, spin-polarised): from 20 s (18 k-points, light settings) to 32 s (30 k-points) on 4 vCPUs (AMD EPYC), summing to 1.7 min.", "PBEsol+U single point (24 atoms, 120 k-points, spin-polarised): 39 s on 16 vCPUs (AMD EPYC).", "PBEsol+U search for the lowest filling of the orbitals, 2 runs (24 atoms, spin-polarised, light settings): 12 s (8 k-points) and 38 s (9 k-points) on 4 vCPUs (AMD EPYC).", "PBEsol+U relaxation (24 atoms, 30 k-points, spin-polarised, 6 steps): 25 s on 16 vCPUs (AMD EPYC).", "PBEsol+U single point with band energies, 3 runs (24 atoms, 120 k-points, spin-polarised): from 44 s (bands at 17 k-points) to 67 s (bands at 78 k-points) on 16 vCPUs (AMD EPYC), summing to 2.8 min.", "PBEsol+U DFPT permittivity and Born charges with their ground state (24 atoms, 30 k-points, 48-point k-mesh for the field's response in a reduced basis, spin-polarised): 3.6 min on 16 vCPUs (AMD EPYC).", "phonopy, phonon spectrum and thermal properties from given force constants (24 atoms): 9 s on 4 vCPUs (AMD EPYC).", "phonopy, phonon density of states from given force constants (24 atoms): 4 s on 4 vCPUs (AMD EPYC).", "phonopy, phonon dispersion from given force constants (24 atoms): 3 s on 4 vCPUs (AMD EPYC).", "Together these used 53 vCPU-hours."]}}